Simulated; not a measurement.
{"material": "amorphous Al₀.₉Sm₀.₁O₁.₅ on GaN", "family": "amorphous insulators on GaN and silicon carbide", "design": {"channel": "GaN", "host": "Al", "guest": "Sm", "share": 0.1, "nitrogen": 0}, "what": "one periodic stack of amorphous Al₀.₉Sm₀.₁O₁.₅ and GaN(0001), with two interfaces", "formula": "Al45Ga120Sm5H18N120O84", "method": "Quenched from the melt with the learned potential PET-MAD, and partly relaxed in r²SCAN (our DFT code) with the channel's inner planes held. The barriers use this stack's line-up, HSE06 edges for the channel, and dielectric-dependent PBE0 edges for the vibrating glass. The channel is two mirrored halves, whose backs are capped with hydrogen and face each other across a gap.", "check_against_measurements": {"summary": "Barriers for holes were compared with 18 photoemission values from three groups, mostly of simple oxides on GaN. A change of insulator within one group's values was 0.63 eV off, against 1.03 eV for predicting no change, but among the metal oxides alone it was hardly better than predicting no change. Barriers for electrons failed the same check (1.6 eV off, no better than no change), and oxynitrides, the interface's own dipole and the other properties are unchecked.", "properties": {"barrier for holes": {"bar": "missed, with an error in a change of 0.63 eV, where 0.5 was allowed and predicting no change gives 1.03", "least_change_taken_as_resolved": "0.65 eV"}}, "failed": {"barrier for electrons": "an error in a change of 1.63 eV, against a bar of 0.50 and 1.60 for predicting no change"}}, "known_limit": "Against 12 measured cases on GaN and SiC, ten of this method's conduction edges were within about 0.8 eV, as often high as low. MgO's was about 3 eV too low, and that of an oxide of Al and Ti 1.5 eV too high. So a change in the barrier for electrons between insulators was no better than predicting none. Where our DFT code holds a lanthanide's 4f shell in the core, it uses pslibrary's PAW files with an added f projector. That projector was set by agreement with VASP, so a repeat in VASP isn't wholly independent.", "caveats": ["The learned potential treated Sm as Y. DFT has Sm with its 4f shell in the core, so the edges leave out any 4f levels.", "By our own rule, a cell is partly crystallised if its cations' strongest Bragg peak is over half a perfect crystal's. Glassy ones have 0.15 to 0.4 of it, and some lie between.", "The hybrid's gaps of these glasses can miss those of real films by about 2 eV either way. Silica's is 9.9 eV against a measured 8.9 (Afanas'ev and Stesmans, 2000), and MgO's barriers on GaN are 2.3 eV for holes and 0.1 for electrons, against a measured 1.2 and 2.8 (Supardan and colleagues, 2019)."], "against_photoemission": "This very pair wasn't compared. In the check's Al₂O₃ on GaN, the insulator's conduction edge over the channel's valence edge is 0.13 eV above the median of 3 series of measurements (whose values span 0.8 eV), and the barrier for holes is within 0.1 eV of the median of 2 series of measurements (whose values span 0.8 eV). This design may miss by another amount.", "quench_ps": 13.8, "partly_crystallised": false, "strongest_bragg_peak_of_the_cations": 0.3, "barriers_ev": {"electrons": 2.185, "holes": 1.754}, "r2scan_gap_at_one_k_point_ev": 2.401, "largest_force_left_ev_angstrom": 0.124, "structure_from_learned_potential": {"lattice_angstrom": [[9.567, 5.524, 0.0], [-9.567, 5.524, 0.0], [0.0, 0.0, 45.589]], "sites_fractional": [["Ga", 0.0064, 0.4974, 0.6165], ["Ga", 0.168, 0.8288, 0.6155], ["Ga", 0.0055, 0.0037, 0.6158], ["Ga", 0.1704, 0.3335, 0.6148], ["Ga", 0.3376, 0.6726, 0.6153], ["Ga", 0.3336, 0.1661, 0.6138], ["Ga", 0.5029, 0.4942, 0.6143], ["Ga", 0.6671, 0.8288, 0.6138], ["Ga", 0.5083, 0.0029, 0.6165], ["Ga", 0.6679, 0.3314, 0.6146], ["Ga", 0.8337, 0.665, 0.6133], ["Ga", 0.8347, 0.1715, 0.6165], ["N", 0.1687, 0.6652, 0.6009], ["N", 0.3362, 0.9969, 0.6031], ["N", 0.1677, 0.1666, 0.6001], ["N", 0.3383, 0.5036, 0.6027], ["N", 0.5042, 0.8359, 0.6007], ["N", 0.5016, 0.3301, 0.5996], ["N", 0.6675, 0.6635, 0.5999], ["N", 0.8352, 0.0009, 0.6034], ["N", 0.6691, 0.1664, 0.6005], ["N", 0.8386, 0.4992, 0.6025], ["N", 0.0029, 0.8339, 0.6014], ["N", 0.0034, 0.3324, 0.6008], ["Ga", 0.1665, 0.6661, 0.5584], ["Ga", 0.3341, 0.9993, 0.5591], ["Ga", 0.1665, 0.1667, 0.558], ["Ga", 0.3339, 0.5006, 0.5589], ["Ga", 0.5003, 0.834, 0.5583], ["Ga", 0.5004, 0.3329, 0.5577], ["Ga", 0.6665, 0.6662, 0.5577], ["Ga", 0.8341, 0.001, 0.5593], ["Ga", 0.667, 0.1663, 0.5584], ["Ga", 0.8344, 0.4994, 0.5588], ["Ga", 0.0009, 0.834, 0.5585], ["Ga", 0.0002, 0.3332, 0.5585], ["N", 0.0, 0.5, 0.5444], ["N", 0.1667, 0.8333, 0.5444], ["N", 0.0, 0.0, 0.5444], ["N", 0.1667, 0.3333, 0.5444], ["N", 0.3333, 0.6667, 0.5444], ["N", 0.3333, 0.1667, 0.5444], ["N", 0.5, 0.5, 0.5444], ["N", 0.6667, 0.8333, 0.5444], ["N", 0.5, 0.0, 0.5444], ["N", 0.6667, 0.3333, 0.5444], ["N", 0.8333, 0.6667, 0.5444], ["N", 0.8333, 0.1667, 0.5444], ["Ga", 0.0, 0.5, 0.5015], ["Ga", 0.1667, 0.8333, 0.5015], ["Ga", 0.0, 0.0, 0.5015], ["Ga", 0.1667, 0.3333, 0.5015], ["Ga", 0.3333, 0.6667, 0.5015], ["Ga", 0.3333, 0.1667, 0.5015], ["Ga", 0.5, 0.5, 0.5015], ["Ga", 0.6667, 0.8333, 0.5015], ["Ga", 0.5, 0.0, 0.5015], ["Ga", 0.6667, 0.3333, 0.5015], ["Ga", 0.8333, 0.6667, 0.5015], ["Ga", 0.8333, 0.1667, 0.5015], ["N", 0.1667, 0.6667, 0.4875], ["N", 0.3333, 1.0, 0.4875], ["N", 0.1667, 0.1667, 0.4875], ["N", 0.3333, 0.5, 0.4875], ["N", 0.5, 0.8333, 0.4875], ["N", 0.5, 0.3333, 0.4875], ["N", 0.6667, 0.6667, 0.4875], ["N", 0.8333, 1.0, 0.4875], ["N", 0.6667, 0.1667, 0.4875], ["N", 0.8333, 0.5, 0.4875], ["N", 0.0, 0.8333, 0.4875], ["N", 1.0, 0.3333, 0.4875], ["Ga", 0.1667, 0.6667, 0.4445], ["Ga", 0.3333, 1.0, 0.4445], ["Ga", 0.1667, 0.1667, 0.4445], ["Ga", 0.3333, 0.5, 0.4445], ["Ga", 0.5, 0.8333, 0.4445], ["Ga", 0.5, 0.3333, 0.4445], ["Ga", 0.6667, 0.6667, 0.4445], ["Ga", 0.8333, 1.0, 0.4445], ["Ga", 0.6667, 0.1667, 0.4445], ["Ga", 0.8333, 0.5, 0.4445], ["Ga", 0.0, 0.8333, 0.4445], ["Ga", 1.0, 0.3333, 0.4445], ["N", 0.0, 0.5, 0.4305], ["N", 0.1667, 0.8333, 0.4305], ["N", 0.0, 0.0, 0.4305], ["N", 0.1667, 0.3333, 0.4305], ["N", 0.3333, 0.6667, 0.4305], ["N", 0.3333, 0.1667, 0.4305], ["N", 0.5, 0.5, 0.4305], ["N", 0.6667, 0.8333, 0.4305], ["N", 0.5, 0.0, 0.4305], ["N", 0.6667, 0.3333, 0.4305], ["N", 0.8333, 0.6667, 0.4305], ["N", 0.8333, 0.1667, 0.4305], ["Ga", 0.0, 0.5, 0.3876], ["Ga", 0.1667, 0.8333, 0.3876], ["Ga", 0.0, 0.0, 0.3876], ["Ga", 0.1667, 0.3333, 0.3876], ["Ga", 0.3333, 0.6667, 0.3876], ["Ga", 0.3333, 0.1667, 0.3876], ["Ga", 0.5, 0.5, 0.3876], ["Ga", 0.6667, 0.8333, 0.3876], ["Ga", 0.5, 0.0, 0.3876], ["Ga", 0.6667, 0.3333, 0.3876], ["Ga", 0.8333, 0.6667, 0.3876], ["Ga", 0.8333, 0.1667, 0.3876], ["N", 0.1667, 0.6667, 0.3735], ["N", 0.3333, 1.0, 0.3735], ["N", 0.1667, 0.1667, 0.3735], ["N", 0.3333, 0.5, 0.3735], ["N", 0.5, 0.8333, 0.3735], ["N", 0.5, 0.3333, 0.3735], ["N", 0.6667, 0.6667, 0.3735], ["N", 0.8333, 1.0, 0.3735], ["N", 0.6667, 0.1667, 0.3735], ["N", 0.8333, 0.5, 0.3735], ["N", 0.0, 0.8333, 0.3735], ["N", 1.0, 0.3333, 0.3735], ["H", 0.3333, 1.0, 0.3512], ["H", 0.1667, 0.1667, 0.3512], ["H", 0.3333, 0.5, 0.3512], ["H", 0.5, 0.8333, 0.3512], ["H", 0.6667, 0.6667, 0.3512], ["H", 0.6667, 0.1667, 0.3512], ["H", 0.8333, 0.5, 0.3512], ["H", 0.0, 0.8333, 0.3512], ["H", 1.0, 0.3333, 0.3512], ["Ga", 0.0015, 0.5016, 0.0013], ["Ga", 0.1709, 0.834, 0.999], ["Ga", 0.0002, 0.0022, 0.001], ["Ga", 0.1708, 0.3363, 0.0011], ["Ga", 0.3287, 0.6647, 0.999], ["Ga", 0.3292, 0.1626, 0.9964], ["Ga", 0.4968, 0.5026, 0.0009], ["Ga", 0.6686, 0.8362, 0.0026], ["Ga", 0.5017, 0.0029, 0.999], ["Ga", 0.6725, 0.335, 0.9995], ["Ga", 0.8333, 0.6635, 0.0021], ["Ga", 0.8315, 0.1667, 0.0009], ["N", 0.1675, 0.6683, 0.0151], ["N", 0.3349, 0.0029, 0.0134], ["N", 0.1683, 0.1669, 0.014], ["N", 0.3332, 0.5025, 0.0153], ["N", 0.4982, 0.8328, 0.0127], ["N", 0.4993, 0.3326, 0.0107], ["N", 0.6669, 0.6672, 0.0149], ["N", 0.8348, 0.0023, 0.0153], ["N", 0.667, 0.1677, 0.0148], ["N", 0.8336, 0.4993, 0.0156], ["N", 0.0012, 0.8342, 0.0126], ["N", 0.0009, 0.3324, 0.0133], ["Ga", 0.1673, 0.6673, 0.0571], ["Ga", 0.3337, 0.0008, 0.0562], ["Ga", 0.1678, 0.1669, 0.0568], ["Ga", 0.3333, 0.5009, 0.0574], ["Ga", 0.4987, 0.8332, 0.0564], ["Ga", 0.4995, 0.3322, 0.0557], ["Ga", 0.6666, 0.6664, 0.0575], ["Ga", 0.834, 0.0007, 0.0577], ["Ga", 0.6664, 0.1666, 0.0571], ["Ga", 0.8332, 0.4993, 0.0576], ["Ga", 0.0011, 0.8337, 0.0566], ["Ga", 0.0002, 0.3333, 0.0568], ["N", 0.0, 0.5, 0.071], ["N", 0.1667, 0.8333, 0.071], ["N", 0.0, 0.0, 0.071], ["N", 0.1667, 0.3333, 0.071], ["N", 0.3333, 0.6667, 0.071], ["N", 0.3333, 0.1667, 0.071], ["N", 0.5, 0.5, 0.071], ["N", 0.6667, 0.8333, 0.071], ["N", 0.5, 0.0, 0.071], ["N", 0.6667, 0.3333, 0.071], ["N", 0.8333, 0.6667, 0.071], ["N", 0.8333, 0.1667, 0.071], ["Ga", 0.0, 0.5, 0.1139], ["Ga", 0.1667, 0.8333, 0.1139], ["Ga", 0.0, 0.0, 0.1139], ["Ga", 0.1667, 0.3333, 0.1139], ["Ga", 0.3333, 0.6667, 0.1139], ["Ga", 0.3333, 0.1667, 0.1139], ["Ga", 0.5, 0.5, 0.1139], ["Ga", 0.6667, 0.8333, 0.1139], ["Ga", 0.5, 0.0, 0.1139], ["Ga", 0.6667, 0.3333, 0.1139], ["Ga", 0.8333, 0.6667, 0.1139], ["Ga", 0.8333, 0.1667, 0.1139], ["N", 0.1667, 0.6667, 0.128], ["N", 0.3333, 1.0, 0.128], ["N", 0.1667, 0.1667, 0.128], ["N", 0.3333, 0.5, 0.128], ["N", 0.5, 0.8333, 0.128], ["N", 0.5, 0.3333, 0.128], ["N", 0.6667, 0.6667, 0.128], ["N", 0.8333, 1.0, 0.128], ["N", 0.6667, 0.1667, 0.128], ["N", 0.8333, 0.5, 0.128], ["N", 0.0, 0.8333, 0.128], ["N", 1.0, 0.3333, 0.128], ["Ga", 0.1667, 0.6667, 0.1709], ["Ga", 0.3333, 1.0, 0.1709], ["Ga", 0.1667, 0.1667, 0.1709], ["Ga", 0.3333, 0.5, 0.1709], ["Ga", 0.5, 0.8333, 0.1709], ["Ga", 0.5, 0.3333, 0.1709], ["Ga", 0.6667, 0.6667, 0.1709], ["Ga", 0.8333, 1.0, 0.1709], ["Ga", 0.6667, 0.1667, 0.1709], ["Ga", 0.8333, 0.5, 0.1709], ["Ga", 0.0, 0.8333, 0.1709], ["Ga", 1.0, 0.3333, 0.1709], ["N", 0.0, 0.5, 0.1849], ["N", 0.1667, 0.8333, 0.1849], ["N", 0.0, 0.0, 0.1849], ["N", 0.1667, 0.3333, 0.1849], ["N", 0.3333, 0.6667, 0.1849], ["N", 0.3333, 0.1667, 0.1849], ["N", 0.5, 0.5, 0.1849], ["N", 0.6667, 0.8333, 0.1849], ["N", 0.5, 0.0, 0.1849], ["N", 0.6667, 0.3333, 0.1849], ["N", 0.8333, 0.6667, 0.1849], ["N", 0.8333, 0.1667, 0.1849], ["Ga", 0.0, 0.5, 0.2279], ["Ga", 0.1667, 0.8333, 0.2279], ["Ga", 0.0, 0.0, 0.2279], ["Ga", 0.1667, 0.3333, 0.2279], ["Ga", 0.3333, 0.6667, 0.2279], ["Ga", 0.3333, 0.1667, 0.2279], ["Ga", 0.5, 0.5, 0.2279], ["Ga", 0.6667, 0.8333, 0.2279], ["Ga", 0.5, 0.0, 0.2279], ["Ga", 0.6667, 0.3333, 0.2279], ["Ga", 0.8333, 0.6667, 0.2279], ["Ga", 0.8333, 0.1667, 0.2279], ["N", 0.1667, 0.6667, 0.2419], ["N", 0.3333, 1.0, 0.2419], ["N", 0.1667, 0.1667, 0.2419], ["N", 0.3333, 0.5, 0.2419], ["N", 0.5, 0.8333, 0.2419], ["N", 0.5, 0.3333, 0.2419], ["N", 0.6667, 0.6667, 0.2419], ["N", 0.8333, 1.0, 0.2419], ["N", 0.6667, 0.1667, 0.2419], ["N", 0.8333, 0.5, 0.2419], ["N", 0.0, 0.8333, 0.2419], ["N", 1.0, 0.3333, 0.2419], ["H", 0.3333, 1.0, 0.2643], ["H", 0.1667, 0.1667, 0.2643], ["H", 0.3333, 0.5, 0.2643], ["H", 0.5, 0.8333, 0.2643], ["H", 0.6667, 0.6667, 0.2643], ["H", 0.6667, 0.1667, 0.2643], ["H", 0.8333, 0.5, 0.2643], ["H", 0.0, 0.8333, 0.2643], ["H", 1.0, 0.3333, 0.2643], ["O", 0.5953, 0.9816, 0.7596], ["O", 0.2136, 0.3408, 0.9613], ["O", 0.9286, 0.0411, 0.7403], ["O", 0.9993, 0.0082, 0.8535], ["O", 0.3329, 0.1953, 0.653], ["O", 0.0601, 0.665, 0.7097], ["O", 0.4878, 0.7346, 0.8829], ["Al", 0.66, 0.65, 0.6693], ["Al", 0.9135, 0.183, 0.888], ["O", 0.0672, 0.7225, 0.8025], ["Al", 0.6738, 0.8246, 0.8896], ["O", 0.816, 0.2527, 0.9077], ["Al", 0.8441, 0.5142, 0.9421], ["O", 0.6073, 0.1374, 0.8076], ["O", 0.365, 0.3303, 0.6989], ["O", 0.8402, 0.2203, 0.6553], ["Al", 0.167, 0.3649, 0.8354], ["O", 0.7226, 0.7913, 0.7556], ["O", 0.0858, 0.1992, 0.9114], ["Al", 0.6975, 0.3055, 0.8938], ["Al", 0.6468, 0.1303, 0.8453], ["Al", 0.9098, 0.9317, 0.7699], ["Al", 0.5173, 0.8404, 0.671], ["Al", 0.4524, 0.4118, 0.7915], ["O", 0.6253, 0.7796, 0.6537], ["Sm", 0.3182, 0.6284, 0.7951], ["O", 0.6676, 0.6822, 0.9117], ["Al", 0.8961, 0.6356, 0.7846], ["O", 0.8434, 0.4431, 0.7937], ["O", 0.9942, 0.3706, 0.7099], ["O", 0.6408, 0.3059, 0.654], ["O", 0.2431, 0.593, 0.7027], ["O", 0.6186, 0.6097, 0.706], ["O", 0.126, 0.7846, 0.6563], ["Al", 0.3289, 0.5005, 0.9409], ["Al", 0.8328, 0.0041, 0.9451], ["Al", 0.6705, 0.6757, 0.9498], ["Al", 0.0512, 0.6066, 0.8315], ["Al", 0.4755, 0.9949, 0.7839], ["O", 0.7317, 0.1446, 0.7083], ["O", 0.249, 0.2625, 0.8576], ["O", 0.1982, 0.8291, 0.9597], ["Sm", 0.3759, 0.5128, 0.7213], ["O", 0.691, 0.3108, 0.8554], ["O", 0.5858, 0.5156, 0.8613], ["Al", 0.2058, 0.2026, 0.6776], ["Al", 0.7166, 0.4936, 0.8395], ["O", 0.8222, 0.9336, 0.8034], ["Al", 0.9783, 0.3956, 0.7845], ["O", 0.232, 0.5067, 0.9089], ["O", 0.2882, 0.6265, 0.9593], ["O", 0.5409, 0.4854, 0.6539], ["O", 0.2916, 0.408, 0.8033], ["Al", 0.151, 0.6657, 0.9415], ["Al", 0.6589, 0.3046, 0.7913], ["Al", 0.9659, 0.7272, 0.7286], ["O", 0.3183, 0.9819, 0.7694], ["O", 0.52, 0.2007, 0.6979], ["O", 0.9952, 0.0375, 0.9602], ["O", 0.4879, 0.0033, 0.8601], ["Al", 0.1792, 0.0769, 0.8581], ["O", 0.7258, 0.3406, 0.9602], ["O", 0.9949, 0.8183, 0.763], ["O", 0.0278, 0.1756, 0.6952], ["Al", 0.1758, 0.2321, 0.7826], ["O", 0.1829, 0.069, 0.707], ["Al", 0.9166, 0.0692, 0.8302], ["O", 0.5562, 0.0074, 0.6567], ["O", 0.7899, 0.6247, 0.9618], ["O", 0.3918, 0.8504, 0.8085], ["Al", 0.5816, 0.8282, 0.7433], ["O", 0.0553, 0.4986, 0.6559], ["Al", 0.6567, 0.176, 0.6773], ["O", 0.4987, 0.5565, 0.9612], ["O", 0.5598, 0.1704, 0.9133], ["Al", 0.996, 0.8262, 0.6668], ["Al", 0.0058, 0.0149, 0.7087], ["Al", 0.2985, 0.6552, 0.8845], ["O", 0.8011, 0.1317, 0.9603], ["O", 0.3107, 0.5376, 0.8535], ["O", 0.9864, 0.6374, 0.9195], ["O", 0.1543, 0.3101, 0.7499], ["O", 0.7827, 0.6512, 0.8101], ["O", 0.519, 0.4956, 0.7578], ["Al", 0.2167, 0.3479, 0.8897], ["Al", 0.0078, 0.3187, 0.6729], ["O", 0.9996, 0.5282, 0.9621], ["Al", 0.5745, 0.4971, 0.8999], ["O", 0.1578, 0.3156, 0.6549], ["O", 0.6008, 0.2289, 0.7569], ["O", 0.9061, 0.5851, 0.8522], ["O", 0.2833, 0.1315, 0.9558], ["Al", 0.1609, 0.9243, 0.7913], ["O", 0.0363, 0.9954, 0.6558], ["O", 0.5273, 0.6486, 0.8133], ["O", 0.2043, 0.7209, 0.8545], ["O", 0.4263, 0.6818, 0.7557], ["O", 0.7075, 0.4568, 0.9101], ["O", 0.875, 0.2472, 0.7614], ["O", 0.3453, 0.732, 0.6546], ["O", 0.8009, 0.1111, 0.8523], ["O", 0.5221, 0.0352, 0.9596], ["Al", 0.5032, 0.6257, 0.8524], ["O", 0.3953, 0.4184, 0.9107], ["O", 0.04, 0.2242, 0.8103], ["O", 0.7126, 0.8422, 0.962], ["O", 0.7954, 0.9873, 0.907], ["O", 0.1028, 0.5355, 0.7627], ["O", 0.0894, 0.0405, 0.7859], ["O", 0.5448, 0.8193, 0.7066], ["Al", 0.4914, 0.3111, 0.6727], ["Sm", 0.0551, 0.7667, 0.8838], ["Al", 0.7031, 0.1564, 0.7443], ["Al", 0.1541, 0.174, 0.9442], ["Al", 0.9877, 0.2292, 0.732], ["Al", 0.7121, 0.7618, 0.8163], ["O", 0.5864, 0.3923, 0.81], ["O", 0.0867, 0.4776, 0.8175], ["Al", 0.0952, 0.5372, 0.7249], ["Al", 0.3367, 0.9007, 0.8406], ["O", 0.9368, 0.8302, 0.7033], ["O", 0.2035, 0.9925, 0.8898], ["Sm", 0.3493, 0.9983, 0.9263], ["O", 0.8285, 0.6945, 0.6542], ["O", 0.2547, 0.7616, 0.9088], ["O", 0.3433, 0.2442, 0.7763], ["O", 0.0583, 0.3204, 0.8681], ["Al", 0.6785, 0.1756, 0.9421], ["Al", 0.674, 0.62, 0.7422], ["O", 0.2299, 0.9771, 0.8304], ["Al", 0.1759, 0.6606, 0.6739], ["O", 0.8164, 0.5897, 0.7471], ["O", 0.6984, 0.7852, 0.854], ["Sm", 0.3772, 0.1646, 0.7346]]}, "structure_after_r2scan": {"lattice_angstrom": [[9.567, 5.524, 0.0], [-9.567, 5.524, 0.0], [0.0, 0.0, 45.589]], "sites_fractional": [["Ga", 0.0041, 0.4957, 0.6162], ["Ga", 0.1656, 0.8283, 0.6155], ["Ga", 0.0042, 0.0022, 0.6157], ["Ga", 0.1675, 0.3317, 0.615], ["Ga", 0.3366, 0.6716, 0.6149], ["Ga", 0.332, 0.1655, 0.6136], ["Ga", 0.5016, 0.4937, 0.6145], ["Ga", 0.6659, 0.8282, 0.6144], ["Ga", 0.5065, 0.0021, 0.6164], ["Ga", 0.6655, 0.3301, 0.6149], ["Ga", 0.8319, 0.6643, 0.6139], ["Ga", 0.8323, 0.1707, 0.6166], ["N", 0.1672, 0.6648, 0.601], ["N", 0.3344, 0.9959, 0.6031], ["N", 0.166, 0.1658, 0.6], ["N", 0.3363, 0.502, 0.6028], ["N", 0.5035, 0.8355, 0.6008], ["N", 0.5001, 0.33, 0.5996], ["N", 0.6663, 0.6632, 0.6002], ["N", 0.8338, 0.0002, 0.6035], ["N", 0.6671, 0.1656, 0.6005], ["N", 0.8366, 0.4985, 0.6027], ["N", 0.001, 0.8324, 0.6013], ["N", 0.0014, 0.3314, 0.6007], ["Ga", 0.1663, 0.6662, 0.5585], ["Ga", 0.3339, 0.9992, 0.5592], ["Ga", 0.1663, 0.1667, 0.558], ["Ga", 0.3336, 0.5003, 0.5591], ["Ga", 0.5004, 0.8341, 0.5584], ["Ga", 0.5003, 0.3331, 0.5578], ["Ga", 0.6664, 0.6662, 0.5579], ["Ga", 0.8337, 0.0009, 0.5594], ["Ga", 0.6667, 0.1663, 0.5584], ["Ga", 0.8341, 0.4994, 0.559], ["Ga", 0.0005, 0.8336, 0.5586], ["Ga", 1.0, 0.333, 0.5586], ["N", 0.0, 0.5, 0.5444], ["N", 0.1667, 0.8333, 0.5444], ["N", 0.0, 0.0, 0.5444], ["N", 0.1667, 0.3333, 0.5444], ["N", 0.3333, 0.6667, 0.5444], ["N", 0.3333, 0.1667, 0.5444], ["N", 0.5, 0.5, 0.5444], ["N", 0.6667, 0.8333, 0.5444], ["N", 0.5, 0.0, 0.5444], ["N", 0.6667, 0.3333, 0.5444], ["N", 0.8333, 0.6667, 0.5444], ["N", 0.8333, 0.1667, 0.5444], ["Ga", 0.0, 0.5, 0.5015], ["Ga", 0.1667, 0.8333, 0.5015], ["Ga", 0.0, 0.0, 0.5015], ["Ga", 0.1667, 0.3333, 0.5015], ["Ga", 0.3333, 0.6667, 0.5015], ["Ga", 0.3333, 0.1667, 0.5015], ["Ga", 0.5, 0.5, 0.5015], ["Ga", 0.6667, 0.8333, 0.5015], ["Ga", 0.5, 0.0, 0.5015], ["Ga", 0.6667, 0.3333, 0.5015], ["Ga", 0.8333, 0.6667, 0.5015], ["Ga", 0.8333, 0.1667, 0.5015], ["N", 0.1667, 0.6667, 0.4875], ["N", 0.3333, 1.0, 0.4875], ["N", 0.1667, 0.1667, 0.4875], ["N", 0.3333, 0.5, 0.4875], ["N", 0.5, 0.8333, 0.4875], ["N", 0.5, 0.3333, 0.4875], ["N", 0.6667, 0.6667, 0.4875], ["N", 0.8333, 1.0, 0.4875], ["N", 0.6667, 0.1667, 0.4875], ["N", 0.8333, 0.5, 0.4875], ["N", 0.0, 0.8333, 0.4875], ["N", 1.0, 0.3333, 0.4875], ["Ga", 0.1667, 0.6667, 0.4445], ["Ga", 0.3333, 1.0, 0.4445], ["Ga", 0.1667, 0.1667, 0.4445], ["Ga", 0.3333, 0.5, 0.4445], ["Ga", 0.5, 0.8333, 0.4445], ["Ga", 0.5, 0.3333, 0.4445], ["Ga", 0.6667, 0.6667, 0.4445], ["Ga", 0.8333, 1.0, 0.4445], ["Ga", 0.6667, 0.1667, 0.4445], ["Ga", 0.8333, 0.5, 0.4445], ["Ga", 0.0, 0.8333, 0.4445], ["Ga", 1.0, 0.3333, 0.4445], ["N", 0.0, 0.5, 0.4305], ["N", 0.1667, 0.8333, 0.4305], ["N", 0.0, 0.0, 0.4305], ["N", 0.1667, 0.3333, 0.4305], ["N", 0.3333, 0.6667, 0.4305], ["N", 0.3333, 0.1667, 0.4305], ["N", 0.5, 0.5, 0.4305], ["N", 0.6667, 0.8333, 0.4305], ["N", 0.5, 0.0, 0.4305], ["N", 0.6667, 0.3333, 0.4305], ["N", 0.8333, 0.6667, 0.4305], ["N", 0.8333, 0.1667, 0.4305], ["Ga", 0.0, 0.5, 0.3876], ["Ga", 0.1667, 0.8333, 0.3876], ["Ga", 0.0, 0.0, 0.3876], ["Ga", 0.1667, 0.3333, 0.3876], ["Ga", 0.3333, 0.6667, 0.3876], ["Ga", 0.3333, 0.1667, 0.3876], ["Ga", 0.5, 0.5, 0.3876], ["Ga", 0.6667, 0.8333, 0.3876], ["Ga", 0.5, 0.0, 0.3876], ["Ga", 0.6667, 0.3333, 0.3876], ["Ga", 0.8333, 0.6667, 0.3876], ["Ga", 0.8333, 0.1667, 0.3876], ["N", 0.1667, 0.6667, 0.3735], ["N", 0.3333, 1.0, 0.3735], ["N", 0.1667, 0.1667, 0.3735], ["N", 0.3333, 0.5, 0.3735], ["N", 0.5, 0.8333, 0.3735], ["N", 0.5, 0.3333, 0.3735], ["N", 0.6667, 0.6667, 0.3735], ["N", 0.8333, 1.0, 0.3735], ["N", 0.6667, 0.1667, 0.3735], ["N", 0.8333, 0.5, 0.3735], ["N", 0.0, 0.8333, 0.3735], ["N", 1.0, 0.3333, 0.3735], ["H", 0.3333, 1.0, 0.3512], ["H", 0.1667, 0.1667, 0.3512], ["H", 0.3333, 0.5, 0.3512], ["H", 0.5, 0.8333, 0.3512], ["H", 0.6667, 0.6667, 0.3512], ["H", 0.6667, 0.1667, 0.3512], ["H", 0.8333, 0.5, 0.3512], ["H", 0.0, 0.8333, 0.3512], ["H", 1.0, 0.3333, 0.3512], ["Ga", 0.0002, 0.5028, 0.0015], ["Ga", 0.1694, 0.8343, 0.9989], ["Ga", 0.9982, 0.0023, 0.001], ["Ga", 0.1691, 0.3366, 0.0013], ["Ga", 0.3268, 0.6651, 0.9989], ["Ga", 0.3271, 0.1627, 0.9964], ["Ga", 0.4951, 0.503, 0.0007], ["Ga", 0.667, 0.8373, 0.0027], ["Ga", 0.5004, 0.0038, 0.999], ["Ga", 0.6709, 0.3356, 0.9999], ["Ga", 0.8315, 0.6646, 0.0023], ["Ga", 0.8302, 0.1676, 0.0009], ["N", 0.1664, 0.6689, 0.0153], ["N", 0.3336, 0.0033, 0.0134], ["N", 0.1664, 0.1671, 0.0142], ["N", 0.332, 0.503, 0.0152], ["N", 0.4967, 0.8334, 0.0128], ["N", 0.4977, 0.3332, 0.0109], ["N", 0.665, 0.6679, 0.0149], ["N", 0.8334, 0.003, 0.0154], ["N", 0.6661, 0.1686, 0.015], ["N", 0.8324, 0.5007, 0.0157], ["N", 0.9999, 0.8349, 0.0128], ["N", 0.9996, 0.3334, 0.0135], ["Ga", 0.1672, 0.6674, 0.0571], ["Ga", 0.3334, 0.0008, 0.0561], ["Ga", 0.1675, 0.1669, 0.0568], ["Ga", 0.3332, 0.501, 0.0574], ["Ga", 0.4984, 0.8332, 0.0564], ["Ga", 0.4991, 0.3324, 0.0556], ["Ga", 0.6663, 0.6665, 0.0575], ["Ga", 0.8339, 0.0009, 0.0577], ["Ga", 0.6663, 0.1667, 0.0571], ["Ga", 0.8331, 0.4996, 0.0577], ["Ga", 0.0009, 0.8337, 0.0565], ["Ga", 0.0, 0.3333, 0.0568], ["N", 0.0, 0.5, 0.071], ["N", 0.1667, 0.8333, 0.071], ["N", 0.0, 0.0, 0.071], ["N", 0.1667, 0.3333, 0.071], ["N", 0.3333, 0.6667, 0.071], ["N", 0.3333, 0.1667, 0.071], ["N", 0.5, 0.5, 0.071], ["N", 0.6667, 0.8333, 0.071], ["N", 0.5, 0.0, 0.071], ["N", 0.6667, 0.3333, 0.071], ["N", 0.8333, 0.6667, 0.071], ["N", 0.8333, 0.1667, 0.071], ["Ga", 0.0, 0.5, 0.1139], ["Ga", 0.1667, 0.8333, 0.1139], ["Ga", 0.0, 0.0, 0.1139], ["Ga", 0.1667, 0.3333, 0.1139], ["Ga", 0.3333, 0.6667, 0.1139], ["Ga", 0.3333, 0.1667, 0.1139], ["Ga", 0.5, 0.5, 0.1139], ["Ga", 0.6667, 0.8333, 0.1139], ["Ga", 0.5, 0.0, 0.1139], ["Ga", 0.6667, 0.3333, 0.1139], ["Ga", 0.8333, 0.6667, 0.1139], ["Ga", 0.8333, 0.1667, 0.1139], ["N", 0.1667, 0.6667, 0.128], ["N", 0.3333, 1.0, 0.128], ["N", 0.1667, 0.1667, 0.128], ["N", 0.3333, 0.5, 0.128], ["N", 0.5, 0.8333, 0.128], ["N", 0.5, 0.3333, 0.128], ["N", 0.6667, 0.6667, 0.128], ["N", 0.8333, 1.0, 0.128], ["N", 0.6667, 0.1667, 0.128], ["N", 0.8333, 0.5, 0.128], ["N", 0.0, 0.8333, 0.128], ["N", 1.0, 0.3333, 0.128], ["Ga", 0.1667, 0.6667, 0.1709], ["Ga", 0.3333, 1.0, 0.1709], ["Ga", 0.1667, 0.1667, 0.1709], ["Ga", 0.3333, 0.5, 0.1709], ["Ga", 0.5, 0.8333, 0.1709], ["Ga", 0.5, 0.3333, 0.1709], ["Ga", 0.6667, 0.6667, 0.1709], ["Ga", 0.8333, 1.0, 0.1709], ["Ga", 0.6667, 0.1667, 0.1709], ["Ga", 0.8333, 0.5, 0.1709], ["Ga", 0.0, 0.8333, 0.1709], ["Ga", 1.0, 0.3333, 0.1709], ["N", 0.0, 0.5, 0.1849], ["N", 0.1667, 0.8333, 0.1849], ["N", 0.0, 0.0, 0.1849], ["N", 0.1667, 0.3333, 0.1849], ["N", 0.3333, 0.6667, 0.1849], ["N", 0.3333, 0.1667, 0.1849], ["N", 0.5, 0.5, 0.1849], ["N", 0.6667, 0.8333, 0.1849], ["N", 0.5, 0.0, 0.1849], ["N", 0.6667, 0.3333, 0.1849], ["N", 0.8333, 0.6667, 0.1849], ["N", 0.8333, 0.1667, 0.1849], ["Ga", 0.0, 0.5, 0.2279], ["Ga", 0.1667, 0.8333, 0.2279], ["Ga", 0.0, 0.0, 0.2279], ["Ga", 0.1667, 0.3333, 0.2279], ["Ga", 0.3333, 0.6667, 0.2279], ["Ga", 0.3333, 0.1667, 0.2279], ["Ga", 0.5, 0.5, 0.2279], ["Ga", 0.6667, 0.8333, 0.2279], ["Ga", 0.5, 0.0, 0.2279], ["Ga", 0.6667, 0.3333, 0.2279], ["Ga", 0.8333, 0.6667, 0.2279], ["Ga", 0.8333, 0.1667, 0.2279], ["N", 0.1667, 0.6667, 0.2419], ["N", 0.3333, 1.0, 0.2419], ["N", 0.1667, 0.1667, 0.2419], ["N", 0.3333, 0.5, 0.2419], ["N", 0.5, 0.8333, 0.2419], ["N", 0.5, 0.3333, 0.2419], ["N", 0.6667, 0.6667, 0.2419], ["N", 0.8333, 1.0, 0.2419], ["N", 0.6667, 0.1667, 0.2419], ["N", 0.8333, 0.5, 0.2419], ["N", 0.0, 0.8333, 0.2419], ["N", 1.0, 0.3333, 0.2419], ["H", 0.3333, 1.0, 0.2643], ["H", 0.1667, 0.1667, 0.2643], ["H", 0.3333, 0.5, 0.2643], ["H", 0.5, 0.8333, 0.2643], ["H", 0.6667, 0.6667, 0.2643], ["H", 0.6667, 0.1667, 0.2643], ["H", 0.8333, 0.5, 0.2643], ["H", 0.0, 0.8333, 0.2643], ["H", 1.0, 0.3333, 0.2643], ["O", 0.581, 0.9803, 0.7606], ["O", 0.208, 0.3403, 0.9615], ["O", 0.9122, 0.0374, 0.7411], ["O", 0.9823, 0.0076, 0.8544], ["O", 0.3274, 0.1913, 0.6527], ["O", 0.03, 0.6586, 0.7104], ["O", 0.4748, 0.7294, 0.8842], ["Al", 0.6557, 0.6489, 0.6704], ["Al", 0.8975, 0.1809, 0.8882], ["O", 0.0527, 0.7184, 0.8031], ["Al", 0.6608, 0.8242, 0.8896], ["O", 0.8108, 0.2575, 0.9086], ["Al", 0.8395, 0.5151, 0.9429], ["O", 0.5904, 0.1369, 0.8096], ["O", 0.3515, 0.3227, 0.6981], ["O", 0.8334, 0.2177, 0.6554], ["Al", 0.1477, 0.3631, 0.8359], ["O", 0.7047, 0.7859, 0.757], ["O", 0.0764, 0.1963, 0.9121], ["Al", 0.6938, 0.3123, 0.8947], ["Al", 0.6259, 0.1278, 0.8473], ["Al", 0.8941, 0.9292, 0.771], ["Al", 0.5134, 0.8397, 0.6713], ["Al", 0.4373, 0.4177, 0.7941], ["O", 0.6235, 0.7802, 0.6544], ["Sm", 0.2964, 0.6315, 0.7959], ["O", 0.6631, 0.6855, 0.9116], ["Al", 0.8802, 0.6331, 0.7855], ["O", 0.8266, 0.4405, 0.794], ["O", 0.9929, 0.371, 0.7099], ["O", 0.6321, 0.3014, 0.654], ["O", 0.2293, 0.6065, 0.7039], ["O", 0.6082, 0.6071, 0.7068], ["O", 0.1226, 0.7839, 0.6566], ["Al", 0.3218, 0.4997, 0.941], ["Al", 0.8292, 0.0057, 0.9451], ["Al", 0.6668, 0.6779, 0.9498], ["Al", 0.0337, 0.6041, 0.8326], ["Al", 0.4633, 0.9976, 0.7853], ["O", 0.7251, 0.1476, 0.709], ["O", 0.2337, 0.2642, 0.8578], ["O", 0.1914, 0.8266, 0.9597], ["Sm", 0.3479, 0.5008, 0.7223], ["O", 0.676, 0.3096, 0.8567], ["O", 0.573, 0.515, 0.8625], ["Al", 0.1928, 0.1892, 0.6768], ["Al", 0.7004, 0.4917, 0.8402], ["O", 0.8039, 0.9314, 0.8039], ["Al", 0.9598, 0.3932, 0.785], ["O", 0.2187, 0.5032, 0.9096], ["O", 0.2852, 0.6269, 0.9595], ["O", 0.5368, 0.485, 0.6543], ["O", 0.2696, 0.4066, 0.804], ["Al", 0.1446, 0.6644, 0.9413], ["Al", 0.6424, 0.3029, 0.7927], ["Al", 0.9416, 0.7236, 0.7295], ["O", 0.3032, 0.9777, 0.771], ["O", 0.5143, 0.2023, 0.6986], ["O", 0.9906, 0.0353, 0.9603], ["O", 0.466, 0.0042, 0.8631], ["Al", 0.1638, 0.0791, 0.8581], ["O", 0.7227, 0.3429, 0.9608], ["O", 0.9777, 0.8158, 0.7638], ["O", 0.0138, 0.1699, 0.6954], ["Al", 0.1609, 0.229, 0.7845], ["O", 0.1673, 0.0609, 0.7069], ["Al", 0.8968, 0.0656, 0.8309], ["O", 0.5495, 0.0056, 0.6569], ["O", 0.7877, 0.6287, 0.962], ["O", 0.3851, 0.8572, 0.8109], ["Al", 0.5683, 0.8275, 0.7441], ["O", 0.0514, 0.4959, 0.6556], ["Al", 0.6479, 0.1744, 0.6779], ["O", 0.4954, 0.556, 0.961], ["O", 0.559, 0.1774, 0.9142], ["Al", 0.9926, 0.8256, 0.6683], ["Al", 0.9917, 0.0125, 0.71], ["Al", 0.2856, 0.6517, 0.885], ["O", 0.8004, 0.1345, 0.9604], ["O", 0.2952, 0.5396, 0.8537], ["O", 0.9794, 0.6338, 0.9196], ["O", 0.1439, 0.3003, 0.7499], ["O", 0.7708, 0.6523, 0.8112], ["O", 0.4984, 0.4837, 0.7582], ["Al", 0.2009, 0.3453, 0.8903], ["Al", 0.9995, 0.3132, 0.6732], ["O", 0.9955, 0.5282, 0.9624], ["Al", 0.5649, 0.4978, 0.9009], ["O", 0.1477, 0.3079, 0.655], ["O", 0.5873, 0.2238, 0.7586], ["O", 0.8862, 0.5791, 0.8526], ["O", 0.2792, 0.133, 0.9562], ["Al", 0.1455, 0.9228, 0.7922], ["O", 0.0361, 0.9947, 0.6556], ["O", 0.5107, 0.6297, 0.8134], ["O", 0.1859, 0.7201, 0.8549], ["O", 0.4143, 0.6808, 0.7562], ["O", 0.6999, 0.4609, 0.9112], ["O", 0.8629, 0.2454, 0.7615], ["O", 0.3429, 0.7266, 0.6543], ["O", 0.7815, 0.1079, 0.8534], ["O", 0.5225, 0.0361, 0.9598], ["Al", 0.4878, 0.6211, 0.853], ["O", 0.3853, 0.4189, 0.9111], ["O", 0.0212, 0.22, 0.8113], ["O", 0.7085, 0.8441, 0.962], ["O", 0.7848, 0.9873, 0.9071], ["O", 0.0856, 0.5288, 0.7626], ["O", 0.0726, 0.0372, 0.7869], ["O", 0.5376, 0.8242, 0.7072], ["Al", 0.4831, 0.3088, 0.6731], ["Sm", 0.026, 0.7705, 0.8837], ["Al", 0.69, 0.1537, 0.745], ["Al", 0.1496, 0.1735, 0.9444], ["Al", 0.9752, 0.2263, 0.7325], ["Al", 0.6945, 0.7573, 0.8159], ["O", 0.5731, 0.3934, 0.8112], ["O", 0.0639, 0.4719, 0.8185], ["Al", 0.0757, 0.5395, 0.7248], ["Al", 0.3186, 0.9006, 0.8423], ["O", 0.9202, 0.8296, 0.7036], ["O", 0.1898, 0.998, 0.8898], ["Sm", 0.3459, 0.9973, 0.9243], ["O", 0.8252, 0.6939, 0.6547], ["O", 0.2483, 0.7593, 0.909], ["O", 0.3296, 0.2426, 0.7811], ["O", 0.0427, 0.3185, 0.8691], ["Al", 0.6764, 0.1785, 0.9425], ["Al", 0.6528, 0.6138, 0.7435], ["O", 0.211, 0.9747, 0.8312], ["Al", 0.1727, 0.6599, 0.6724], ["O", 0.7963, 0.5862, 0.7486], ["O", 0.6787, 0.7846, 0.8534], ["Sm", 0.3652, 0.1705, 0.7363]]}, "definitions": "The barrier for holes is the channel's valence edge less the insulator's, and that for electrons is the insulator's conduction edge less the channel's. By our own rule, the glass's valence edge passes over one filled level for every 20 anions, which in oxides usually puts it 0.2 to 0.7 eV under the highest, and with nitrogen can put it further. Its conduction edge passes over up to as many empty levels that are spread over fewer than ten atoms.", "run_times": ["r²SCAN and HSE06 on the channel's crystal in our DFT code (4 atoms): 11 s on 16 vCPUs (Intel Xeon).", "melt, quench and vibrations of the glass with PET-MAD, 6 runs (120 atoms): 2,503 to 2,687 s each on 4 vCPUs (AMD EPYC).", "r²SCAN relaxation of the glass in our DFT code, 6 runs (120 atoms): 153 to 387 s each on 16 vCPUs (AMD EPYC, Intel Xeon).", "levels of the glass in our DFT code, once with HSE06 and twice with dielectric-dependent PBE0, 6 runs (120 atoms): 153 to 725 s each on 16 vCPUs (AMD EPYC, Intel Xeon).", "melt and quench of the insulator on the channel with PET-MAD, 10 runs (302 atoms): 1,101 to 1,780 s each on 16 vCPUs (AMD EPYC, Intel Xeon).", "r²SCAN relaxation of the stack in our DFT code, 10 runs (392 atoms): 353 to 1,156 s each on 16 vCPUs (AMD EPYC, Intel Xeon)."]}